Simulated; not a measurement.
{"formula": "Li3Mg5PbBi3", "space_group": "R3m", "property": "effective masses", "method": {"name": "r²SCAN+rVV10 without spin–orbit coupling or phonons, as the bare bands' conductivity masses, averaged over each edge's carriers at 300 K", "program": "The DFT code and BoltzTraP2 26.3.1", "known_error": "In our tests on two lead chalcogenides, of whose gaps spin–orbit coupling takes much, masses without it were about four times the measured ones or more."}, "notes": ["A carrier's mass is the harmonic mean over directions.", "The distance to the next band is the least at one k-point, among the states within 0.1 eV of the edge.", "Spin–orbit coupling splits a degenerate valence top, and can make the holes' density-of-states mass lighter.", "Coordinates of k are in the reciprocal axes of the conventional cell.", "The remaining notes are on the crystal's structure and ground state.", "The ground state's two gaps alone don't show whether spin–orbit coupling has inverted the bands.", "Without spin–orbit coupling, the gap in r²SCAN+rVV10 of a compound of Pb, Bi or Po can be far wider than the real one, as it is in PbTe and Bi₂Te₃.", "With spin–orbit coupling a gap in r²SCAN+rVV10 is usually too narrow, unless the bands are inverted, so it needn't be nearer the real one than the gap without."], "caution": "Some of these results are doubtful; see the notes after them.", "structure": {"cell": {"a": 4.785, "c": 46.968}, "sites": [["Li", "3a", 0, 0, 0], ["Li", "3a", 0, 0, 0.25], ["Li", "3a", 0, 0, 0.4999], ["Mg", "3a", 0, 0, 0.1239], ["Mg", "3a", 0, 0, 0.3742], ["Mg", "3a", 0, 0, 0.6248], ["Mg", "3a", 0, 0, 0.7483], ["Mg", "3a", 0, 0, 0.8754], ["Pb", "3a", 0, 0, 0.0618], ["Bi", "3a", 0, 0, 0.3117], ["Bi", "3a", 0, 0, 0.5621], ["Bi", "3a", 0, 0, 0.8128]], "relaxed_in": "r²SCAN+rVV10", "starting_structure": "a calculated one from the Materials Project"}, "values": {"electron_mass_mₑ": 0.28, "electron_masses_by_direction_mₑ": {"in the ab plane": 0.28, "along c": 0.27}, "electron_density_of_states_mass_mₑ": 0.65, "effective_density_of_conduction_states_at_300_K_per_cm3": 1.3e+19, "conduction_bottom_at": "zone-boundary point k = (0, 0.5, 1)", "distance_to_the_next_conduction_band_eV": 0.28, "hole_mass_mₑ": 0.47, "hole_masses_by_direction_mₑ": {"in the ab plane": 0.32, "along c": 12}, "hole_density_of_states_mass_mₑ": 1.2, "effective_density_of_valence_states_at_300_K_per_cm3": 3.1e+19, "valence_top_at": "Γ", "distance_to_the_next_valence_band_eV": 0.0}, "ground_state": {"method": "r²SCAN+rVV10", "program": "dft", "energy_above_hull_meV_per_atom": 6, "magnetic_order": "none"}, "notes_on_the_results": {"notes": ["Spin–orbit coupling, which is left out, takes much of HSE06's gap, so the real masses may be far from these, and even several times lighter.", "The conduction band comes within 0.02 eV of its bottom at Γ too.", "Two bands meet at the valence top, to within 5 meV.", "Spin–orbit coupling may invert these bands, which would make these masses false."]}, "run_times": {"this_property": ["r²SCAN+rVV10 single point with band energies, 6 runs (12 atoms, 100 k-points): from 11 s (bands at 24 k-points) to 39 s (bands at 320 k-points) on 16 vCPUs, summing to 2.5 min.", "r²SCAN+rVV10 single point with band energies (12 atoms, 100 k-points, bands at 1 k-point): 18 s on 4 vCPUs (Intel Xeon).", "BoltzTraP2, band interpolation and Boltzmann transport (12 atoms, 5 bands, 635 irreducible k-points): 12 s on 4 vCPUs (AMD EPYC).", "Together these used 42 vCPU-minutes."]}}